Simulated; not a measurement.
{"formula": "La3BeInS7", "space_group": "P6_3", "property": "electronic permittivity and Born charges", "method": {"name": "HSE06 perturbation theory, with the ions held, on the structure from r²SCAN", "program": "dft", "known_error": "In our tests of HSE06 on 19 crystals without moments, the electronic permittivity was typically 2% from the measured one, and at worst 35% too low."}, "notes": ["The indices and the reflectance, at normal incidence, hold well below the gap and above the vibrations, and the polarisability is by Clausius and Mossotti's relation. A single permittivity is a mean over directions, and the single index and the reflectance follow from the mean electronic permittivity. The principal indices are listed lowest first, and the birefringence is their spread.", "Tensors have x along a and y in the plane of a and b, and a Born tensor is that of the atom at its site's listed position, with a row for each direction of the field. An element's sites are numbered in the structure's order.", "The structure's stability wasn't tested in HSE06.", "The remaining notes are on the crystal's structure and ground state.", "The gap in r²SCAN is typically 20 to 30% too narrow, by our tests."], "structure": {"cell": {"a": 10.202, "c": 6.213}, "sites": [["La", "6c", 0.1416, 0.3947, 0], ["Be", "2b", "1/3", "2/3", 0.4124], ["In", "2a", 0, 0, 0.2943], ["S", "2b", "1/3", "2/3", 0.759], ["S", "6c", 0.0871, 0.2364, 0.5525], ["S", "6c", 0.1133, 0.5916, 0.282]], "relaxed_in": "r²SCAN", "starting_structure": "a calculated one from the Materials Project"}, "values": {"electronic_permittivity": 6.15, "refractive_index": 2.48, "principal_refractive_indices": [2.476, 2.476, 2.49], "birefringence": 0.014, "reflectance_below_the_gap": 0.181, "electronic_polarisability_Å3_per_formula_unit": 42.2, "electronic_permittivity_tensor": [[6.13, 0, 0], [0, 6.13, 0], [0, 0, 6.2]], "born_charges_e": [{"site": "La", "mean": 4.19, "tensor": [[3.78, -0.11, 0.33], [-0.05, 4.93, 0.59], [0.35, 0.33, 3.87]]}, {"site": "Be", "mean": 1.78, "tensor": [[1.57, 0.04, 0], [-0.04, 1.57, 0], [0, 0, 2.2]]}, {"site": "In", "mean": 3.32, "tensor": [[2.89, -0.01, 0], [0.01, 2.89, 0], [0, 0, 4.19]]}, {"site": "S1", "mean": -2.42, "tensor": [[-2.3, 0.01, 0], [-0.01, -2.3, 0], [0, 0, -2.67]]}, {"site": "S2", "mean": -2.57, "tensor": [[-2.47, 0.01, 0.13], [-0.08, -2.32, -0.3], [-0.01, -0.31, -2.91]]}, {"site": "S3", "mean": -2.52, "tensor": [[-2.8, 0.21, 0.51], [0.26, -2.56, -0.17], [0.51, -0.24, -2.21]]}]}, "ground_state": {"method": "r²SCAN", "program": "dft", "energy_above_hull_meV_per_atom": 76, "magnetic_order": "none"}, "run_times": {"this_property": ["HSE06 single point (24 atoms, 12 k-points): 23 s on 16 vCPUs (AMD EPYC).", "HSE06 DFPT permittivity and Born charges with their ground state (24 atoms, 12 k-points, further k-points of its own for the field's response): 3.0 min on 32 vCPUs (Intel Xeon).", "Together these used 1.7 vCPU-hours."]}}